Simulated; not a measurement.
{"step": "CH2CHCH* → CHCHCH* + H*", "face": "tetragonal WSi₂(112)", "about": "Part of a network of reactions for the thermal atomic layer deposition of WSi2 on itself. The slab was cut from the crystal at rev-vdW-DF2's lattice (a = 3.226, c = 7.858 Å), and is 8.4 Å thick, with its lowest 57% of atoms held and Si outermost. In rev-vdW-DF2 it had the lowest surface energy of 19 endings of 9 low-index faces that aren't polar, each in its smallest cell, at chemical potentials midway between those of the film's equilibria with its two neighbouring solids. In rev-vdW-DF2's tests of this slab with Cl, CO and an adatom, a finer k-mesh than the energies' moved an energy of adsorption by up to 0.005 eV (0.3%), a wider cell (where the site was the same) by 0.04 eV (2.4%), and more held layers by 0.09 eV (5.5%), where the percentages are of those energies' mean size. Its outer atoms shift off their symmetric places, in patterns that lie within 0.02 eV a cell of one another. The film is taken to be this form of the crystal, though it may grow in another, or be amorphous.", "method": "Plane-wave PAW DFT in our DFT code. rev-vdW-DF2 made the structures and vibrations, from starts that learned potentials proposed, and r²SCAN+rVV10, optB88-vdW and RPBE are single points on those structures. optB88-vdW is close kin to rev-vdW-DF2, so their agreement shows little, and RPBE has no dispersion, so it binds large fragments too weakly. A star marks what is adsorbed. Each fragment is alone in its cell on a clean face, where a film that grows is crowded and rough. Energies are electronic, with no zero-point energy unless they say so. The slab is W24Si60, with its lowest 48 atoms held, in a cell of 1.24 nm² by 25 Å, with a dipole correction. Its k-mesh is 2×2 shifted for structures and 3×3 for energies, which are extrapolated from a Gaussian smearing of 0.2 eV. Each energy had a search for lower electronic states. rev-vdW-DF2's also tested for a magnet, and the other methods have spin only where it found one. Wavenumbers are with the slab held still, so by the reduced mass the stretch of a bond to one of its atoms is too low, by up to about half where that atom is much the lighter. Reactants and products are each at their lowest found, and apart, from runs that aren't among those timed here. Atoms count as bonded within 1.22 times the sum of their covalent radii plus 0.1 Å, and hollows of different stacking aren't told apart.", "search": "The learned potential PET-MAD began 18 scans and 40 guesses with the bonds half made, and refined the lowest, which it also tried at 24 other places. Another learned potential climbed from 32 copies of the lowest tops. DFT tried 4 of the lowest paths, and a lower one may exist. Moves between sites and conformers are taken to be faster than the step. One calculator jumped between all these structures, which is the likely cause of any warning on its trajectory's energy.", "known_errors": ["Against 15 barriers of small molecules on Ru, Rh, Ir and NiAl, derived from measurements (three are those of functionals that match molecular beams, one of them RPBE), the mean absolute error was 0.41 eV (46% of the mean size) in rev-vdW-DF2, 0.50 (55%) in r²SCAN+rVV10, 0.35 (39%) in optB88-vdW and 0.16 (18%) in RPBE. On average rev-vdW-DF2 put the 7 from the gas 0.56 eV (77%) too low, the 5 splittings on the surface 0.29 eV (31%) too low and the 3 recombinations 0.28 eV (22%) too high. In rev-vdW-DF2, 29 differences between them of over 0.2 eV (0.87 on average) were 58% off, and 86% had the right sign. So rev-vdW-DF2 missed our pass mark (0.2 eV and 25%, with differences under 50% off and 85% right in sign). RPBE met it. Trends between faces are barely tested. No measured case had a halogen, a precursor or a large ligand, or was on Mo or a silicide.", "A random 162 steps were searched again on PET-MAD alone, about three times as hard and from another seed. In rev-vdW-DF2 its top was over 0.1 eV lower (about 14% of a typical barrier) in 24, and that much higher in 11. Only 10 of the lower ones were converged saddles that lead to the products, and those were at most 0.5 eV lower.", "As a test of the program alone, VASP made r²SCAN+rVV10 single points on the same structures for 1099 steps of smaller fragments without spin. Its barriers differed from our DFT code's by a mean 0.004 eV (0.6% of their mean size), and by at most 0.03."], "outcome": "The top is a saddle that was converged on DFT's forces, with a negative curvature along its mode. DFT relaxations from its two sides gave the structures before and after it. Those could stop at 0.05 eV/Å, so either may be a shelf and no true minimum.", "top_above_the_reactants_eV": {"rev-vdW-DF2": 1.51, "r²SCAN+rVV10": 1.63, "optB88-vdW": 1.46, "RPBE": 1.53, "range": "0.17 eV, 11% of their mean size (0.17 eV without RPBE)"}, "reaction_energy_eV": {"rev-vdW-DF2": 0.19, "r²SCAN+rVV10": 0.18, "optB88-vdW": 0.13, "RPBE": 0.1, "range": "0.09 eV, 60% of their mean size (0.06 eV without RPBE)", "signs": "agree"}, "rates": {"about": "By transition-state theory, at kT/h over the highest in free energy of the top and the two sides, with no tunnelling, diffusion or count of equivalent paths. Where two fragments meet, a constant is per site, and is to be multiplied by both coverages. The adsorbate's atoms vibrate harmonically on a rigid slab, with imaginary modes and those under 50 cm⁻¹ raised to that, which understates the entropy of what is loosely bound.", "°C": [200, 300, 400], "forward": {"rev-vdW-DF2_zero_point_change_to_the_top_eV": -0.15, "rev-vdW-DF2_prefactor_over_the_top_at_300_°C_per_s": "1.0e+13", "log10_rate_constant_per_s": {"rev-vdW-DF2": [-1.5, 1.1, 2.9], "r²SCAN+rVV10": [-2.7, 0.1, 2.1], "optB88-vdW": [-0.9, 1.6, 3.3], "RPBE": [-1.8, 0.9, 2.7], "range": [1.8, 1.5, 1.2], "range_without_RPBE": [1.8, 1.5, 1.2]}}, "backward": {"rev-vdW-DF2_zero_point_change_to_the_top_eV": -0.03, "rev-vdW-DF2_prefactor_over_the_top_at_300_°C_per_s": "6.8e+12", "log10_rate_constant_per_s": {"rev-vdW-DF2": [-1.0, 1.4, 3.2], "r²SCAN+rVV10": [-2.3, 0.3, 2.2], "optB88-vdW": [-1.1, 1.4, 3.1], "RPBE": [-2.2, 0.5, 2.3], "range": [1.3, 1.1, 1.0], "range_without_RPBE": [1.3, 1.1, 1.0]}}}, "in_rev-vdW-DF2": {"apart": {"CH2CHCH*": "C to 1 Si and 1 W; C to 1 W; C to 1 Si", "CHCHCH*": "C to 1 Si and 1 W; C to 1 Si", "H*": "H to 1 Si"}, "along_the_path": {"before": {"eV_against_the_top_on_the_structures_mesh": -0.98, "parting_C5–H6_Å": 1.11, "bonded": "C to 1 Si (×2)"}, "top": {"eV_against_the_top_on_the_structures_mesh": 0.0, "parting_C5–H6_Å": 1.65, "bonded": "C to 1 Si; C to 1 Si and 1 W; H to 1 W"}, "after": {"eV_against_the_top_on_the_structures_mesh": -0.16, "parting_C5–H6_Å": 2.29, "bonded": "C to 1 Si; C to 1 Si and 1 W; H to 1 Si and 1 W"}}, "at_the_top": {"bonds_to_the_slab_Å": {"C1–Si(s)": [1.87], "C5–Si(s)": [1.86], "C5–W(s)": [2.47], "H6–W(s)": [1.82]}, "own_bonds_Å": {"C1–H2": 1.1, "C1–C3": 1.35, "C3–H4": 1.1, "C3–C5": 1.47, "C5–H7": 1.1}, "bader_charge_e": -1.69, "bader_charges_e": {"C1": -0.71, "H2": 0.03, "C3": -0.03, "H4": 0.03, "C5": -0.87, "H6": -0.18, "H7": 0.05}, "work_function_eV": {"clean": 4.63, "with_it": 4.3}, "d_band_centre_of_the_bonded_atoms_when_clean_eV": -0.31, "largest_move_of_a_slab_atom_Å": 0.63, "wavenumbers_cm-1": "828i 146 208 304 363 488 569 575 697 727 919 954 973 1103 1205 1290 1530 1607 2973 2998 3041", "structure_Å": "C1 0.00 0.00 1.78; H2 0.66 -0.40 2.55; C3 -1.27 0.33 2.10; H4 -1.60 0.25 3.15; C5 -2.32 0.74 1.16; H6 -2.05 2.20 0.45; H7 -3.16 1.28 1.62; Si(s) 0.61 0.21 0.02; W(s) -1.62 1.38 -1.13; Si(s) -2.97 -0.54 -0.04"}}, "run_times": ["a search for a fragment's poses with the learned potential PET-MAD (91 atoms): 410 s on 16 vCPUs (AMD EPYC).", "a search for a step's saddles with the learned potential PET-MAD (91 atoms): 888 s on 16 vCPUs (Intel Xeon).", "rev-vdW-DF2 search for a saddle and its ends in our DFT code, with the learned potential PET-MAD choosing the steps, 2 runs (91 atoms): 313 to 620 s each on 16 vCPUs (AMD EPYC).", "rev-vdW-DF2 relaxation of a slab in our DFT code (84 atoms): 26 s on 16 vCPUs (AMD EPYC).", "rev-vdW-DF2 single point on a slab in our DFT code, with a search for lower electronic states, 3 runs (84 to 91 atoms): 16 to 334 s each on 16 vCPUs (AMD EPYC, Intel Xeon).", "r²SCAN+rVV10 single point on a slab in our DFT code, with a search for lower electronic states, 2 runs (84 to 91 atoms): 82 to 360 s each on 16 vCPUs (AMD EPYC, Intel Xeon).", "optB88-vdW single point on a slab in our DFT code, with a search for lower electronic states, 2 runs (84 to 91 atoms): 29 to 37 s each on 16 vCPUs (AMD EPYC).", "RPBE single point on a slab in our DFT code, with a search for lower electronic states, 2 runs (84 to 91 atoms): 19 to 32 s each on 16 vCPUs (AMD EPYC).", "searches for saddles and their ends with a learned potential, and not DFT (91 atoms): 27 s on one shared H100.", "rev-vdW-DF2 force constants of an adsorbate by finite differences in our DFT code, 2 runs (91 atoms): 837 to 951 s each on 16 vCPUs (Intel Xeon)."]}